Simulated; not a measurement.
{"formula": "LiAlSn", "space_group": "F-43m", "property": "refractive index and optical absorption", "method": {"name": "r²SCAN by independent particles, moved to HSE06's gap, without excitons, local fields, phonons or spin–orbit coupling", "program": "dft", "known_error": "In our tests on 54 crystals with direct gaps over 1.2 eV, it missed the refractive index measured below the gap by 3% on average, while Abbe numbers were about a quarter too high, and absorption near the edge was often only half the measured."}, "notes": ["The remaining notes are on the crystal's structure and ground state.", "With spin–orbit coupling a gap in r²SCAN is usually too narrow, so it needn't be nearer the real one than the gap without."], "caution": "Some of these results are doubtful; see the notes after them.", "structure": {"cell": {"a": 6.411}, "sites": [["Li", "4a", 0, 0, 0], ["Al", "4b", 0.5, 0.5, 0.5], ["Sn", "4c", 0.25, 0.25, 0.25]], "relaxed_in": "r²SCAN", "starting_structure": "a calculated one from the Alexandria database"}, "values": {"refractive_index_at_long_wavelengths": 4.0, "electronic_permittivity": 16.0, "refractive_index_at_589_nm": 5.68, "abbe_number": null, "onset_of_direct_absorption_at_1_per_μm_eV": 1.7, "onset_above_band_gap_eV": 1.24, "onset_of_direct_absorption_at_10_per_μm_eV": 1.79, "direct_absorption_at_589_nm_per_μm": 34, "efficiency_of_an_ideal_solar_cell_0.5_μm_thick_by_direct_absorption_percent": 3.8}, "ground_state": {"method": "r²SCAN", "program": "dft", "energy_above_hull_meV_per_atom": 0, "magnetic_order": "none"}, "notes_on_the_results": {"notes": ["Every transition is moved up by 0.16 eV, which makes the least direct gap 1.70 eV, as in HSE06. The band gap in HSE06 is 0.47 eV, and without phonons nothing is absorbed between the two.", "The transition across r²SCAN's least direct gap, at Γ, is allowed: its Kane energy 2|p|²/m is 16.70 eV, as a mean over polarisations. That is summed over the 3 transitions within about 0.03 eV of the lowest. Another strong transition lies only 0.10 eV higher, and isn't counted.", "Up to 9 eV, the mean ε₂, smoothed by 0.1 eV, has a peak of 41 at 3.4 eV.", "Light of 589 nm lies above the direct gap, so the index there is the real part of a complex one, which we haven't tested and which can change fast with the wavelength. The index doesn't rise from 656 nm to 486, where it is 5.71 and 4.81, so it has no Abbe number.", "Sunlight (AM1.5G) offers 66.8 mA/cm² above the band gap of 0.47 eV, of which a film 500 nm thick on a mirror, with no reflection at its front, absorbs 22.3 by direct transitions. With only the radiative loss of a perfect absorber with that gap, a film's efficiency would be 3.8%. With so indirect a gap a real film also absorbs with a phonon's help, as silicon does, and could be far more efficient.", "Spin–orbit coupling, which is left out, narrows the least direct gap by 0.16 eV, and may move the onsets by as much. A solar cell's efficiency could be far from this one.", "The onsets share the error of HSE06's gap. In our tests on 27 semiconductors to which it gave under 1 eV, HSE06 missed the measured gap by 0.2 eV on average.", "The remaining notes are on the crystal's structure and ground state.", "In r²SCAN, a gap as narrow as this crystal's is often half the real one, or less."]}, "run_times": {"this_property": ["HSE06 single point with band energies (3 atoms, 6×6×6 k-mesh, bands at 1 k-point): 7 s on 16 vCPUs (Intel Xeon).", "r²SCAN single point with independent-particle optics (3 atoms, 8×8×8 k-mesh, 24 bands, k·p interpolation between the k-points): 11 s on 4 vCPUs (Intel Xeon).", "r²SCAN single point with independent-particle optics (3 atoms, 8×8×8 k-mesh, 1 k-point for the optics, 6 empty bands): 5 s on 4 vCPUs (Intel Xeon).", "Together these used 2.9 vCPU-minutes."]}}